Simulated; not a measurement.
{"formula": "Sr6CaSn(BO3)6", "space_group": "R-3", "property": "spin–orbit splittings at the band edges", "method": {"name": "r²SCAN with spin–orbit coupling", "program": "dft", "known_error": "In our tests on 11 semiconductors with no atom heavier than tellurium, r²SCAN's split-off energies were typically 5% under the measured ones (in Carrier and Wei, arXiv:cond-mat/0403409), while its gaps are usually too narrow, and its spin splittings have had only one test against measurement (Sakano et al., arXiv:1205.3005)."}, "notes": ["The bands, and so the gap, were made self-consistent with spin–orbit coupling, with no atom moved.", "The crystal has an inversion, which with time reversal keeps every level twofold, so no band's spins are split.", "Coordinates of k are in the reciprocal axes of the conventional cell.", "The remaining notes are on the crystal's structure and ground state.", "The gap in r²SCAN is typically 20 to 30% too narrow, by our tests."], "structure": {"cell": {"a": 12.309, "c": 9.203}, "sites": [["Sr", "18f", 0.034, 0.466, 0.3078], ["Ca", "3a", 0, 0, 0], ["Sn", "3b", 0, 0, 0.5], ["B", "18f", 0.0575, 0.1929, 0.2402], ["O", "18f", 0.0091, 0.2636, 0.188], ["O", "18f", 0.031, 0.8675, 0.1598], ["O", "18f", 0.0362, 0.1587, 0.388]], "relaxed_in": "r²SCAN", "starting_structure": "a calculated one from the Materials Cloud three-dimensional crystals database, as copied in the data set Massive Atomic Diversity"}, "values": {"r²SCAN_gap_without_the_coupling_eV": 4.75, "r²SCAN_gap_with_the_coupling_eV": 4.75, "valence_top_at": "near k = (0.5, 0.17, 0.33)", "conduction_bottom_at": "Γ", "valence_spin_splitting_meV": 0, "valence_spin_splitting_coefficient_α_eV_Å": 0, "conduction_spin_splitting_meV": 0, "conduction_spin_splitting_coefficient_α_eV_Å": 0}, "ground_state": {"method": "r²SCAN", "program": "dft", "energy_above_hull_meV_per_atom": 0, "magnetic_order": "none"}, "notes_on_the_results": {"notes": ["Without the coupling, neither edge is a threefold level that lies clear of the other bands, so no split-off energy is given."]}, "run_times": {"this_property": ["r²SCAN+SOC single point with band energies (32 atoms, 3×3×3 k-mesh, with a search for the band edges over many further k-points): 19 s on 16 vCPUs (AMD EPYC)."]}}